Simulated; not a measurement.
{"formula": "CaSb2", "space_group": "P2_1/m", "property": "Seebeck coefficient against doping and temperature", "of": {"carriers": "holes"}, "method": {"name": "Boltzmann equation at a constant relaxation time, on r²SCAN's bands with spin–orbit coupling and without rVV10", "program": "The DFT code and BoltzTraP2 26.3.1", "known_error": "In our tests on six undoped semimetals at 300 K, it had the wrong sign in four, and missed the measured coefficients by 9 to 177 μV/K. In later tests with the DFT code on ScAs and WSi₂, whose bands overlap by over 1 eV, it had the right signs, and missed their small coefficients by up to 7 μV/K. Our only test on a doped crystal whose bands overlap by over 0.1 eV in r²SCAN was Cu₃SbSe₄, which is really a semiconductor, and there it missed measured coefficients by up to 340 μV/K."}, "notes": ["BoltzTraP2 interpolated the bands from 593 k-points that symmetry leaves distinct, and misses further points near the edges by about 13 meV.", "Each mass is that of one parabolic band with as many holes and the same conductivity or Seebeck coefficient. Those are of the holes alone, and count the undoped crystal's own among them.", "The values without an axis are for grains of all orientations side by side. In so low a symmetry the axes are the conductivity's principal ones, which are found anew at each doping and temperature.", "While one sign of carrier conducts, the coefficient depends on how the relaxation time changes with energy, and not on its length. The second set of values has scattering in proportion to the density of states, which in doped crystals missed measurements by more, nearly always falling short, and sometimes had the wrong sign. Among undoped semimetals it had the measured sign in CoSi, NbP, NbAs, TaAs and ScAs, but on r²SCAN's bands not in Fe₂VAl.", "Doping only moves the Fermi level in the static crystal's bands, which is crude at 10²¹ per cm³. Phonon drag and polarons are left out, and whether the crystal can be so doped or so heated isn't calculated."], "caution": "Some of these results are doubtful; see the notes after them.", "structure": {"cell": {"a": 4.724, "b": 4.187, "c": 9.069, "beta": 106.37}, "sites": [["Ca", "2e", 0.0635, 0.25, 0.2148], ["Sb", "2e", 0.4825, 0.25, 0.8843], ["Sb", "2e", 0.7038, 0.25, 0.4824]], "relaxed_in": "r²SCAN+rVV10", "starting_structure": "a calculated one from the Materials Project"}, "values": {"seebeck_coefficient_microvolt_per_K": null}, "ground_state": {"method": "r²SCAN+rVV10", "program": "dft", "energy_above_hull_meV_per_atom": 0, "magnetic_order": "none"}, "notes_on_the_results": {"notes": ["The interpolation misses further points near the edges by about 13 meV, which is more than our check allows. So the figures are only a guide, and aren't counted as this crystal's values.", "The undoped crystal's own electrons and holes change the coefficient by 10 μV/K or more up to 10²¹ per cm³ at 300 K, up to 10²¹ at 600 K and up to 10²¹ at 900 K, and the second set's often at heavier doping and lower temperature too. Those values, of which some even have their sign reversed, hang on the overlap, and on giving electrons and holes the same relaxation time. r²SCAN can close a real gap.", "The bands have an overlap of 0.46 eV, against an overlap of 0.50 eV without spin–orbit coupling. A narrow gap or an overlap can change much with the method, and these results with it.", "Within 0.3 eV of their top, the valence bands have maxima at a point near k = (0.5, 0.06, 0) (2 valleys), at a point near k = (0.32, 0, 0.15) (2 valleys, 0.06 eV lower) and at the zone-boundary point k = (0.5, 0, −0.5) (one valley, 0.09 eV lower). Here k is in the reciprocal axes of the conventional cell. Valleys with a barrier of under 15 meV between them count as one.", "If the real crystal has a gap, even HSE06 may leave it too narrow or closed, since the structure was relaxed without one, which can move the bonds that set it.", "The undoped values hang on the overlap, and the coefficient above all on the assumption that electrons and holes have the same relaxation time.", "No doping that was calculated gives the coefficient the carriers' own sign, so they have no power factor."]}, "run_times": {"this_property": ["r²SCAN single point, 2 runs (6 atoms): 7 s (48 k-points) and 19 s (528 k-points) on 4 vCPUs (AMD EPYC).", "r²SCAN single point with band energies, 2 runs (6 atoms, 270 k-points): 9 s (bands at 371 k-points) and 18 s (bands at 1,230 k-points) on 16 vCPUs (AMD EPYC).", "r²SCAN single point with band energies, 2 runs (6 atoms, 270 k-points): 14 s (bands at 37 k-points) and 21 s (bands at 62 k-points) on 4 vCPUs (AMD EPYC).", "r²SCAN+SOC single point with band energies, 3 runs (6 atoms, 320 k-points): from 22 s (bands at 68 k-points) to 47 s (bands at 297 k-points) on 16 vCPUs (AMD EPYC), summing to 1.8 min.", "BoltzTraP2, band interpolation and Boltzmann transport (6 atoms, 7 bands, 593 irreducible k-points): 8 s on 4 vCPUs (AMD EPYC).", "BoltzTraP2, band interpolation and search for valleys (6 atoms, 7 bands, 593 irreducible k-points): 6 s on 4 vCPUs (AMD EPYC).", "Together these used 41 vCPU-minutes."]}}